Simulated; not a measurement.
{"formula": "K3GaTe3", "space_group": "P2_1/c", "property": "electric field gradients and quadrupole couplings", "method": {"name": "r²SCAN+rVV10", "program": "dft", "known_error": "In our tests on 74 crystals, 83 quadrupole couplings of various elements lay typically 10% from the measured ones, and within 25% four times in five, though small ones can be far off."}, "notes": ["The gradients are for atoms at rest. Vzz is the tensor's principal value of largest size. A coupling is the size of eQVzz/h, for the isotope's tabulated quadrupole moment Q (Stone, IAEA, INDC(NDS)-0833, 2021). A site's number counts its element's sites in the structure's order.", "Spin–orbit coupling is left out, which can move the gradients at and beside Te. In our tests it moved some heavy elements' by next to nothing, and Bi's in Bi₂Se₃ by over half.", "The remaining notes are on the crystal's structure and ground state.", "The gap in r²SCAN+rVV10 is typically 20 to 30% too narrow, by our tests.", "With spin–orbit coupling a gap in r²SCAN+rVV10 is usually too narrow, so it needn't be nearer the real one than the gap without."], "caution": "Some of these results are doubtful; see the notes after them.", "structure": {"cell": {"a": 8.566, "b": 13.507, "c": 11.19, "beta": 127.26}, "sites": [["K", "4e", 0.1214, 0.1876, 0.4106], ["K", "4e", 0.3357, 0.5948, 0.1012], ["K", "4e", 0.3585, 0.6117, 0.5241], ["Ga", "4e", 0.066, 0.5659, 0.6664], ["Te", "4e", 0.1354, 0.0596, 0.7309], ["Te", "4e", 0.1656, 0.1116, 0.13], ["Te", "4e", 0.3604, 0.6888, 0.8177]], "relaxed_in": "r²SCAN+rVV10", "starting_structure": "a calculated one from the Materials Project"}, "values": {"sites": {"K1": {"Vzz_1e21_V_per_m2": -0.51, "asymmetry": 0.95, "isotope": "39K", "quadrupole_coupling_size_MHz": 0.74, "highest_NQR_line_MHz": 0.422}, "K2": {"Vzz_1e21_V_per_m2": 2.04, "asymmetry": 0.5, "isotope": "39K", "quadrupole_coupling_size_MHz": 2.97, "highest_NQR_line_MHz": 1.55}, "K3": {"Vzz_1e21_V_per_m2": -1.2, "asymmetry": 0.63, "isotope": "39K", "quadrupole_coupling_size_MHz": 1.75, "highest_NQR_line_MHz": 0.934}, "Ga": {"Vzz_1e21_V_per_m2": 4.05, "asymmetry": 0.59, "Vzz_axis": "at 81° to its shortest bond (to Te)", "isotope": "69Ga", "quadrupole_coupling_size_MHz": 16.8, "highest_NQR_line_MHz": 8.85}, "Te1": {"Vzz_1e21_V_per_m2": 39.8, "asymmetry": 0.1}, "Te2": {"Vzz_1e21_V_per_m2": -33.0, "asymmetry": 0.59}, "Te3": {"Vzz_1e21_V_per_m2": 38.5, "asymmetry": 0.24}}}, "ground_state": {"method": "r²SCAN+rVV10", "program": "dft", "energy_above_hull_meV_per_atom": 5, "magnetic_order": "none"}, "notes_on_the_results": {"notes": ["By Löwdin's projections, Ga's p orbital along the axis of Vzz holds 0.64 electrons, and the two across it 0.68 each on average. These counts move charge from anions to cations, so they compare only between sites with like neighbours, and to about 0.03 electron. In our tests an imbalance of under 0.2 electron followed the gradient poorly.", "Where the asymmetry is near 1, Vzz's sign and axis say little.", "The remaining notes are on the crystal's structure and ground state.", "The crystal lies 5 meV per atom above another structure of this formula, one from Alexandria in space group Cmce.", "The ground state's band edges weren't searched for again with spin–orbit coupling, so its gap with that may be too wide."]}, "run_times": {"this_property": ["r²SCAN+rVV10 single point with electric field gradients (28 atoms, 48 k-points): 35 s on 16 vCPUs (AMD EPYC).", "r²SCAN+rVV10 single point (28 atoms, 48 k-points): 50 s on 16 vCPUs (AMD EPYC).", "Together these used 23 vCPU-minutes."]}}